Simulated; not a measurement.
{"formula": "MnSnI4", "space_group": "C2/m", "property": "refractive index and optical absorption", "method": {"name": "r²SCAN+U+rVV10 by independent particles, moved to HSE06's gap, without excitons, local fields, phonons or spin–orbit coupling", "program": "dft", "known_error": "We have no test on magnets, and in our tests on 54 other crystals with direct gaps over 1.2 eV, it missed the refractive index measured below the gap by 3% on average."}, "notes": ["In a magnet one shift for all transitions is crude, and those within an ion's own shell, which colour many such crystals, are missing. Local fields would lower the index and the absorption most for light polarised perpendicular to its layers. In our tests on four layered semiconductors, that index less the one within the layers was 0.2 to 0.6 too high, so a large birefringence may be half the real one, and a small one many times too small or of the wrong sign. If p, d or f levels of I form a band edge, spin–orbit coupling mixes them, which can brighten a weak or forbidden transition, though not one that parity forbids, and can shrink the spread between polarisations.", "Spin–orbit coupling, which is left out, narrows the band gap by an estimated 0.14 eV, and may move the onsets by as much.", "The onsets share the error of HSE06's gap. We have no test on such magnets, and in our tests on 44 magnetic insulators of 3d metals HSE06 missed the measured gap by 0.7 eV on average.", "The remaining notes are on the crystal's structure and ground state.", "In our tests on five chlorides and bromides, the gap in r²SCAN with a U was up to 1.5 eV too narrow.", "With spin–orbit coupling a gap in r²SCAN+U+rVV10 is usually too narrow, so it needn't be nearer the real one than the gap without.", "r²SCAN+U+rVV10 can choose the wrong magnetic order, or give one to a crystal that really has none."], "structure": {"cell": {"a": 15.634, "b": 4.283, "c": 7.627, "beta": 117.96}, "sites": [["Mn", "2a", 0, 0, 0], ["Sn", "2d", 0, 0.5, 0.5], ["I", "4i", 0.1283, 0, 0.8179], ["I", "4i", 0.3772, 0, 0.7316]], "relaxed_in": "r²SCAN+U+rVV10 (U = 1.7 eV on Mn)", "starting_structure": "a calculated one, made by putting other elements into a structure from the Materials Project or the Crystallography Open Database and relaxing it with the learned potential PET-OMat"}, "values": {"refractive_index_at_long_wavelengths": 2.43, "electronic_permittivity": 5.91, "refractive_index_at_589_nm": 2.64, "refractive_index_at_589_nm_by_polarisation": {"nearly perpendicular to the bc plane": 2.52, "along b": 2.65, "at 8° from c": 2.74}, "birefringence_at_long_wavelengths": 0.154, "birefringence_at_589_nm": 0.217, "abbe_number": null, "onset_of_direct_absorption_at_1_per_μm_eV": 2.87, "onset_above_band_gap_eV": 0.23, "onset_of_direct_absorption_at_10_per_μm_eV": 3.22, "direct_absorption_at_589_nm_per_μm": 0, "efficiency_of_an_ideal_solar_cell_0.5_μm_thick_by_direct_absorption_percent": 5.6}, "ground_state": {"method": "r²SCAN+U+rVV10", "program": "dft", "energy_above_hull_meV_per_atom": 16, "magnetic_order": "antiferromagnetic"}, "notes_on_the_results": {"notes": ["Every transition is moved up by 0.35 eV, which makes the least direct gap 2.64 eV, as in HSE06. That is also its band gap.", "The transition across r²SCAN+U+rVV10's least direct gap is forbidden or nearly so: its Kane energy 2|p|²/m is under 0.01 eV. The first transition at that point whose mean Kane energy is 1 eV or more lies 0.16 eV higher.", "Some polarisation reaches 1 per μm at 2.81 eV, and at 3.12 eV all of them do, a spread of 0.31 eV. The first polarisation lies nearly perpendicular to the ab plane and the last at 10° from a, 90° apart.", "Up to 10 eV, the mean ε₂, smoothed by 0.1 eV, has a peak of 9.4 at 5.2 eV.", "The mean index rises by 0.2020 from 656 to 486 nm, for an Abbe number of 8.1, which doesn't count, since the crystal absorbs at or near those wavelengths.", "Sunlight (AM1.5G) offers 4.6 mA/cm² above the band gap of 2.64 eV, of which a film 500 nm thick on a mirror, with no reflection at its front, absorbs 2.6. With only the radiative loss of a perfect absorber with that gap, a film's efficiency would be 5.6%."]}, "run_times": {"this_property": ["HSE06 single point with band energies (12 atoms, 24 k-points, bands at 5 k-points, spin-polarised): 33 s on 16 vCPUs (Intel Xeon 6975P-C).", "PBEsol+U single point (12 atoms, 12 k-points, spin-polarised): 18 s on 4 vCPUs (Intel Xeon).", "HSE06 single point (12 atoms, 24 k-points, spin-polarised): 22 s on 16 vCPUs (AMD EPYC).", "r²SCAN+U+rVV10 single point with independent-particle optics (12 atoms, 120 k-points, 60-point k-mesh for the optics, 183 bands, k·p interpolation between the k-points, spin-polarised): 69 s on 16 vCPUs (Intel Xeon).", "r²SCAN+U+rVV10 single point with independent-particle optics (12 atoms, 120 k-points, 1 k-point for the optics, 36 empty bands, spin-polarised): 67 s on 16 vCPUs (Intel Xeon).", "Together these used 52 vCPU-minutes."]}}